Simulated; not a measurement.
{"formula": "CaSc2Ga6", "space_group": "P6/mmm", "property": "Bader charges", "method": {"name": "r²SCAN, with Bader's analysis of the density", "program": "our DFT code", "known_error": "In our tests on over 100 crystals, our DFT code's and VASP's mean charges of an element differed by 0.01 e in the median, and by about 0.3 e at most, in perchlorates, where our DFT code's match a calculation with all the electrons."}, "notes": ["A Bader charge is not an oxidation state: in a salt it's usually smaller, and in an alloy it also counts how the atoms share the space.", "Our own script averages the atoms' charges, and gives any maximum of the density on a bond between two like atoms of a non-metal or metalloid to those atoms.", "Electrons between the atoms, as in an electride, count as an atom's unless the density has a maximum there."], "structure": {"cell": {"a": 7.426, "c": 3.522}, "sites": [["Ca", "1a", 0, 0, 0], ["Sc", "2c", "1/3", "2/3", 0], ["Ga", "6k", 0.3371, 0, 0.5]], "relaxed_in": "r²SCAN", "starting_structure": "a calculated one from the Alexandria database"}, "values": {"mean_charges_e": {"Ca": 1.28, "Sc": 1.45, "Ga": -0.7}, "mean_basin_volumes_Å3": {"Ca": 13.1, "Sc": 12.6, "Ga": 21.7}}, "ground_state": {"method": "r²SCAN", "program": "our DFT code", "energy_above_hull_meV_per_atom": 59, "magnetic_order": "none"}, "run_times": {"this_property": ["Our DFT code, r²SCAN single point with Bader charges (9 atoms, 686 k-points): 19 s on 4 vCPUs (AMD EPYC)."]}}